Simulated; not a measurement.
{"formula": "CaAu9Bi2", "space_group": "R-3m", "property": "Bader charges", "method": {"name": "r²SCAN, with Bader's analysis of the density", "program": "our DFT code", "known_error": "In our tests on over 100 crystals, our DFT code's and VASP's mean charges of an element differed by 0.01 e in the median, and by about 0.3 e at most, in perchlorates, where our DFT code's match a calculation with all the electrons."}, "notes": ["Sites are numbered by element in the order of the structure's list, and are given only where an element's atoms differ by 0.05 e or more.", "A Bader charge is not an oxidation state: in a salt it's usually smaller, and in an alloy it also counts how the atoms share the space.", "Our own script averages the atoms' charges, and gives any maximum of the density on a bond between two like atoms of a non-metal or metalloid to those atoms.", "Electrons between the atoms, as in an electride, count as an atom's unless the density has a maximum there.", "The values leave out spin–orbit coupling."], "values": {"mean_charges_e": {"Ca": 1.54, "Au": -0.28, "Bi": 0.49}, "charges_of_unlike_sites_e": {"Au1": -0.3, "Au2": -0.32, "Au3": -0.26}, "mean_basin_volumes_Å3": {"Ca": 14.9, "Au": 21.0, "Bi": 25.1}}, "structure": {"cell": {"a": 5.613, "c": 27.903}, "sites": [["Ca", "3a", 0, 0, 0], ["Au", "3b", 0, 0, 0.5], ["Au", "6c", 0, 0, 0.3333], ["Au", "18h", 0.1657, 0.8343, 0.2508], ["Bi", "6c", 0, 0, 0.148]], "relaxed_in": "r²SCAN", "starting_structure": "a calculated one from the Alexandria database"}, "ground_state": {"method": "r²SCAN", "program": "our DFT code", "energy_above_hull_meV_per_atom": 35, "magnetic_order": "none"}, "run_times": {"this_property": ["Our DFT code, r²SCAN single point with Bader charges (12 atoms, 392 k-points): 56 s on 4 vCPUs (Intel Xeon)."]}}